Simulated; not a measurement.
{"formula": "Sc2MoFe3", "space_group": "P6_3/mmc", "property": "electric field gradients and quadrupole couplings", "method": {"name": "r²SCAN", "program": "dft", "known_error": "In our tests on 74 crystals, none a known magnet or with a U, 83 quadrupole couplings lay typically 10% from the measured ones, but small ones can be far off, and in four salts with nearly degenerate d orbitals Fe's Mössbauer splittings were mostly 1.6 to 3 times too large."}, "notes": ["The gradients are for atoms at rest. Vzz is the tensor's principal value of largest size. A coupling is the size of eQVzz/h, for the isotope's tabulated quadrupole moment Q (Stone, IAEA, INDC(NDS)-0833, 2021).", "The gradients are those of the magnetic state, whose order, uneven filling of the orbitals or slight distortion can give a site a gradient or an asymmetry that the structure's symmetry forbids. Where it makes a site's atoms differ, the largest is given. An NQR line leaves out the hyperfine field of that order, which would split it.", "The remaining notes are on the crystal's structure and ground state.", "r²SCAN puts the magnetic metals Cr, Fe and Co too low in energy beside many of their compounds, so one that has been made can seem unstable, most of all where that element is among its competing phases.", "r²SCAN can give a metal moments that are too large, or that the real one lacks, and can choose the wrong order."], "caution": "Some of these results are doubtful; see the notes after them.", "structure": {"cell": {"a": 5.11, "c": 8.162}, "sites": [["Sc", "4f", "1/3", "2/3", 0.0615], ["Mo", "2a", 0, 0, 0], ["Fe", "6h", 0.8279, 0.6558, 0.25]], "relaxed_in": "r²SCAN", "starting_structure": "a calculated one from the Alexandria database"}, "values": {"sites": {"Sc": {"Vzz_1e21_V_per_m2": 0.32, "asymmetry": 0.0, "Vzz_axis": "along c (towards a neighbouring Sc)", "isotope": "45Sc", "quadrupole_coupling_size_MHz": 1.69, "highest_NQR_line_MHz": 0.362}, "Mo": {"Vzz_1e21_V_per_m2": -9.24, "asymmetry": 0.0, "isotope": "95Mo", "quadrupole_coupling_size_MHz": 4.91, "highest_NQR_line_MHz": 1.47}, "Fe": {"Vzz_1e21_V_per_m2": -4.16, "asymmetry": 0.17}}}, "ground_state": {"method": "r²SCAN", "program": "dft", "energy_above_hull_meV_per_atom": 78, "magnetic_order": "antiferromagnetic"}, "notes_on_the_results": {"notes": ["At Mo and Fe, a coarser mesh of k-points may change the gradient by up to a quarter, or by 0.04 × 10²¹ V/m² where it is small."]}, "run_times": {"this_property": ["r²SCAN single point with electric field gradients, 2 runs (12 atoms, spin-polarised): 49 s (600 k-points) and 80 s (1,352 k-points) on 16 vCPUs (AMD EPYC)."]}}